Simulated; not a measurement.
{"formula": "Ba2MnB6O12", "space_group": "R-3", "property": "orbital make-up of the electronic states", "method": {"name": "r²SCAN+U (U = 1.7 eV on Mn), with Löwdin's projections of the states", "program": "our DFT code", "known_error": "In our tests on eleven compounds of Cr to Ni, VASP's U, which acts on other orbitals than our DFT code's, gave the d states 1 to 9 points more of the valence edge, in one made the lowest empty state another band's, and moved the d states' centre up by up to 0.4 eV and the anion's p down by up to 0.6 in the five where those were compared, while another choice of orbitals often changes a share by 10 to 60% of itself."}, "notes": ["Our DFT code projects the states on free atoms' orbitals, made orthogonal by Löwdin's method, and our own script averages over energy, so counts and shares are approximate.", "A shell's centre is the mean energy of the middle 80% of its filled states, over all its element's atoms, and its marks are the means around their 10% and 90% points. Its count includes its share of the bonds, so a formally empty shell has one too.", "What a shell has below the lowest energy that is counted, as in the 2s bands of N, O and F, is left out, so its count can be short.", "Energies are from the valence-band top, and states are counted down to −12 eV, or −17 for Ba 5p. A shell may have gaps between its marks, so its centre is a mean and needn't be a level. Weight in a distant band can pull a mark far out, and the centre too.", "The U lowers the filled states of the shell that it acts on and raises the empty ones, so these figures depend on its size.", "The shares of the highest filled and the lowest empty state are means over any states that are degenerate with them. Those within 0.3 eV can differ, since a flatter band nearby can outweigh that state.", "The empty d shell of Ba is projected on for the shares, and not for the counts.", "The d shell of Ba is wide enough to take in part of the neighbours' states, so its weight in the filled states can be too high.", "These states are calculated without spin–orbit coupling, which would split Ba 5p.", "The remaining notes are on the crystal's structure and ground state.", "In our tests on oxides of divalent Mn or Ni, the gap in r²SCAN with a U was mostly too narrow, by up to 1.8 eV.", "r²SCAN+U can choose the wrong magnetic order, or give one to a crystal that really has none."], "caution": "Some of these results are doubtful; see the notes after them.", "structure": {"cell": {"a": 7.118, "c": 16.914}, "sites": [["Ba", "6c", 0, 0, 0.2106], ["Mn", "3a", 0, 0, 0], ["B", "18f", 0.0523, 0.2217, 0.5873], ["O", "18f", 0.0023, 0.7598, 0.0828], ["O", "18f", 0.0497, 0.2133, 0.4114]], "relaxed_in": "r²SCAN+U (U = 1.7 eV on Mn)", "starting_structure": "a measured one from the Crystallography Open Database"}, "values": {"filled_shells": {"Ba 5p": {"electrons_per_atom": 5.9, "centre_eV": -11.7, "lower_mark_eV": -11.8, "upper_mark_eV": -10.5}, "Mn 3d": {"electrons_per_atom": 5.2, "centre_eV": -1.95, "lower_mark_eV": -4.5, "upper_mark_eV": -0.1}, "B 2p": {"electrons_per_atom": 1.1, "centre_eV": -6.51, "lower_mark_eV": -9.2, "upper_mark_eV": -3.6}, "O 2p": {"electrons_per_atom": 5.0, "centre_eV": -4.48, "lower_mark_eV": -8.8, "upper_mark_eV": -2.3}}, "shares_within_0.3_eV_of_the_valence_band_top_percent": {"Mn 3d": 57, "O 2p": 35, "B 2p": 3, "Ba 5d": 1, "the rest": 4}, "shares_within_0.3_eV_of_the_conduction_band_bottom_percent": {"Ba 5d": 4, "O 2p": 2, "B 2p": 2, "Mn 3d": 1, "the rest": 90}, "shares_of_the_highest_filled_state_percent": {"Mn 3d": 53, "O 2p": 41, "B 2p": 1, "Ba 5d": 1, "the rest": 4}, "shares_of_the_lowest_empty_state_percent": {"Ba 5d": 2, "B 2p": 1, "O 2p": 1, "the rest": 95}, "other_spins_edge_below_the_valence_band_top_eV": 1.74, "other_spins_edge_above_the_conduction_band_bottom_eV": 0.1, "top_and_bottom_have_opposite_spins": false}, "ground_state": {"method": "r²SCAN+U", "program": "our DFT code", "energy_above_hull_meV_per_atom": 0, "magnetic_order": "ferromagnetic", "kind_of_order_is_decided_in_this_method": false}, "notes_on_the_results": {"notes": ["The highest energy at which Ba 5p holds most of the states is −11.55 eV, and the next band begins 2.00 eV above that.", "The rest of the states lies in shells that aren't named, such as most elements' outer s, or in no orbital, as between the atoms. At the conduction-band bottom it is so large that the named shells are a poor description. Most metals' empty p shells aren't projected on, so their neighbours' counts and shares take in part of that weight.", "The remaining notes are on the crystal's structure and ground state.", "The magnetic order is undecided, since the lowest states are too close to rank with confidence.", "The gap depends on the order: in r²SCAN+U and on the same k-points, another state, with opposed spins and no net moment, has a gap that is 0.11 eV wider."]}, "run_times": {"this_property": ["Our DFT code, r²SCAN+U single point with density of states, 2 runs (21 atoms, 5×5×5 k-mesh, 10×10×10 k-mesh for the density of states, spin-polarised): 42 to 82 s each on 16 vCPUs (AMD EPYC).", "Of these, the runs added for the analysis of the shells used 22 vCPU-minutes.", "Of these, the runs added for the analysis of the band edges used 11 vCPU-minutes."]}}